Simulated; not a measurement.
{"material": "amorphous As₁₉Ge₁₁Se₇₀", "nominal_atomic_percent": {"As": 19.0, "Ge": 11.0, "Se": 70.0}, "how_its_cells_were_made": "A learned potential (a NEP) cooled 6 melts of about 100 atoms (starting temperature 1200 K) at 0.7 K/ps, under 0.3 GPa, and another, PET-MAD, annealed them. VASP, in r²SCAN+rVV10 without spin, then relaxed each glass's atoms and volume at 0 K. The melts were cooled under a load, which was chosen to bring six trial glasses near their measured densities. So fast a quench leaves more disorder than a real glass has, and the composition may really crystallise or unmix.", "cell": "Number 5 of 6. One cell's values scatter about the glass's.", "atoms_in_the_cell": {"As": 18, "Ge": 11, "Se": 68}, "structure": {"method": "A learned potential's quench, last relaxed in r²SCAN+rVV10 by our DFT code.", "cubic_cell_side_angstrom": 14.407, "positions_angstrom": {"As": [[8.63, 12.82, 1.07], [6.67, 4.43, 12.62], [3.26, 3.89, 9.23], [5.74, 0.26, 1.93], [14.14, 4.41, 13.54], [9.48, 11.55, 4.23], [4.8, 4.15, 0.71], [9.81, 0.1, 8.89], [1.21, 6.39, 7.54], [1.88, 2.26, 1.26], [3.35, 8.1, 0.54], [6.77, 13.06, 9.03], [6.48, 5.61, 4.08], [1.38, 10.69, 6.39], [9.68, 13.7, 12.23], [13.05, 3.39, 3.3], [11.94, 11.05, 1.77], [4.32, 8.58, 3.85]], "Ge": [[2.48, 13.63, 2.38], [10.05, 4.9, 12.54], [1.14, 6.42, 11.12], [6.57, 2.45, 8.38], [14.14, 0.74, 10.23], [10.01, 7.93, 7.9], [3.92, 8.77, 11.84], [12.03, 7.31, 10.86], [4.23, 10.7, 8.63], [8.17, 5.5, 7.28], [12.03, 5.9, 1.35]], "Se": [[2.26, 9.55, 13.35], [5.23, 10.43, 10.78], [1.2, 1.02, 3.26], [9.99, 12.48, 10.2], [14.39, 5.73, 1.13], [9.56, 10.24, 7.56], [1.89, 10.59, 8.74], [2.91, 0.28, 0.28], [7.6, 0.3, 3.49], [1.85, 1.21, 11.33], [8.6, 3.13, 11.94], [1.18, 13.07, 5.87], [10.09, 8.5, 11.58], [5.26, 7.73, 13.48], [2.91, 4.78, 7.01], [13.96, 12.79, 10.0], [6.46, 13.24, 0.13], [4.05, 9.98, 1.91], [4.8, 2.9, 2.81], [11.82, 1.61, 4.37], [12.26, 1.63, 11.49], [13.43, 10.62, 6.92], [4.77, 10.46, 5.27], [1.97, 4.89, 12.74], [8.14, 10.19, 5.7], [11.51, 10.2, 4.03], [5.2, 9.09, 7.17], [10.97, 0.92, 2.27], [5.11, 2.68, 13.17], [12.2, 2.07, 7.55], [11.38, 8.01, 0.47], [14.29, 2.16, 14.36], [2.78, 13.44, 11.18], [8.85, 1.91, 2.25], [8.2, 10.81, 2.33], [6.53, 7.85, 3.22], [7.13, 4.81, 0.61], [11.93, 14.24, 12.97], [6.68, 0.8, 10.14], [8.42, 6.78, 9.26], [13.34, 9.26, 1.06], [4.97, 1.79, 6.76], [13.6, 12.78, 1.94], [10.91, 4.12, 0.2], [9.88, 6.54, 5.99], [0.35, 3.79, 5.0], [3.41, 1.57, 8.55], [0.03, 1.8, 8.11], [6.01, 5.83, 6.41], [0.15, 5.16, 9.38], [12.25, 8.18, 8.69], [4.18, 5.05, 3.61], [8.62, 3.15, 7.4], [9.46, 11.67, 13.49], [11.6, 5.0, 10.78], [14.2, 6.0, 5.66], [0.87, 12.33, 11.9], [13.48, 12.04, 4.98], [3.13, 7.31, 10.15], [8.99, 7.0, 13.06], [4.52, 13.28, 3.51], [11.56, 5.29, 3.58], [5.64, 4.3, 9.56], [13.99, 7.97, 12.05], [4.73, 12.86, 7.75], [1.29, 11.59, 2.08], [11.56, 14.23, 7.27], [8.2, 13.72, 7.24]]}}, "density": {"method": "The volume that VASP's r²SCAN+rVV10 gave after the learned potential's quench.", "known_error": "It was about 4% under the measured density in 32 chalcogenide glasses and films.", "g_per_cm3": 4.17}, "thermal_conductivity": {"method": "Calculated by the harmonic theory of Allen and Feldman, in r²SCAN+rVV10 without spin, by our plane-wave PAW DFT code. That relaxed the cell's atoms again at its volume, to 0.003 eV/Å, and found its force constants by perturbation theory, at 300 eV and Γ. They were interpolated to 4×4×4 wavevectors, with the long-ranged forces of the Born charges. A mode's diffusivity sums its couplings to the others by the heat flux, and we gave that sum's delta function a Gaussian's standard deviation of 0.39 meV, which is four spacings of the lower half of the modes. The modes have Bose–Einstein statistics, and the structure is frozen at every temperature. Anharmonicity, the long free paths of sound waves, any electrons' heat and a film's interfaces are left out.", "known_error": "It usually reads low, and it failed its check on changes. For about 35 chalcogenide glasses and films at room temperature, it gave a median of about 0.75 of the measured value, and 0.6 to 1.15 for eight in ten. Most bulk selenides read about 0.7, as did Ge₂Sb₂Te₅, the best-measured film, while one laboratory's films and two Te-rich glasses mostly read high. It followed the changes among bulk Ge–Ga–Se glasses, but among like tellurides it did worse than assuming none. Other temperatures are unchecked, and many such glasses soften or crystallise below 600 K.", "cautions": ["Some of these results are doubtful; see the notes after them."], "at_300_k_w_per_m_k": 0.154, "along_x_y_and_z_at_300_k_w_per_m_k": [0.159, 0.129, 0.175], "by_temperature_w_per_m_k": {"100 K": 0.137, "150 K": 0.146, "200 K": 0.151, "250 K": 0.153, "300 K": 0.154, "400 K": 0.156, "500 K": 0.156, "600 K": 0.157}, "notes_on_the_results": {"cautions": ["In this cell, some interpolated modes away from Γ are imaginary, and are left out."]}}, "dielectric_response": {"method": "Perturbation theory in r²SCAN+rVV10 by our DFT code, on one shifted k-point, with the ions' part from the harmonic modes at Γ. One soft mode can dominate that part in a cell.", "known_error": "These weren't checked against measurements, and defect levels in a quenched cell's gap can inflate them. In 99 chalcogenide cells the electronic constant was a median 6% above that of a method in VASP, and the static one 9%.", "electronic_dielectric_constant": 6.75, "static_dielectric_constant": 8.9, "mean_born_charges_e": {"As": 1.69, "Ge": 2.46, "Se": -0.85}}, "run_times": ["r²SCAN+rVV10 relaxation, perturbation theory with a field and Allen–Feldman sums in our DFT code (97 atoms): 1,079 s on 16 vCPUs (AMD EPYC)."]}